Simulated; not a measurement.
{"formula": "YNi2B2C", "space_group": "I4/mmm", "property": "sound speeds, the Debye temperature, and rough estimates of the thermal conductivity", "method": {"name": "Christoffel's equation for sound, starting from the crystal as relaxed in optB86b-vdW", "program": "VASP 6.6.1", "run_in": "optB86b-vdW", "by_quantity": ["Debye temperature, longitudinal speed of sound, transverse speed of sound: optB86b-vdW, from the elastic constants"], "in_general": "The elastic constants, from strained cells in the ground state's own method, give the speeds and the Debye temperature. Cahill's model gives the conductivity of a glass, and Slack's formula a rough one for the crystal, with no scattering calculated and the anharmonicity guessed from Poisson's ratio. In our test on 51 measured crystals, with r²SCAN's elastic constants, Slack's was typically off by a factor of 2.6, either way. The ground state's own program gives the stresses. Our own scripts fit the elastic constants to them, and apply the published formulas."}, "values": {"longitudinal_sound_speed_of_a_polycrystal_in_km/s": 6.88, "shear_sound_speed_of_a_polycrystal_in_km/s": 3.51, "Debye_mean_of_the_sound_speeds_in_km/s": 3.89, "highest_sound_speed_in_any_direction_in_km/s": 7.49, "lowest_sound_speed_in_any_direction_in_km/s": 3.18, "acoustic_impedance_of_a_polycrystal_in_MRayl": 42.5, "Debye_temperature_from_the_elastic_constants_in_K": 525, "least_lattice_thermal_conductivity_at_300_K_by_Cahill's_model_in_W/(m_K)": 1.27, "lattice_thermal_conductivity_at_300_K_by_Slack's_formula_in_W/(m_K)": null}, "structure": {"cell": {"a": 3.528, "c": 10.367}, "sites": [["Y", "2a", 0, 0, 0], ["Ni", "4d", 0, 0.5, 0.25], ["B", "4e", 0, 0, 0.3559], ["C", "2b", 0, 0, 0.5]], "relaxed_in": "optB86b-vdW", "starting_structure": "a calculated one from the Materials Project"}, "notes_on_the_results": {"notes": ["Sound, from the elastic constants by VASP's optB86b-vdW: in a polycrystal 6.88 km/s lengthwise and 3.51 in shear, from a bulk modulus of 191 GPa, a shear modulus of 75.9 GPa and a density of 6.17 g/cm³. Its acoustic impedance is 42.5 MRayl.", "The three waves' speeds in km/s are 6.83, 4.60 and 3.18 along a; 6.67, 3.18 and 3.18 along c. Over all directions they range from 3.18 to 7.49.", "Debye temperature: 525 K, from a mean speed of 3.89 km/s, which is over the single crystal's directions and weights the slowest waves most.", "Cahill's model gives 1.27 W/(m K) at 300 K for the conductivity that its lattice would have as a glass, which is roughly the least that it could have.", "In optB86b-vdW it is a metal, whose electrons carry and scatter heat, so Slack's estimate is left out."]}, "run_times": {"this_calculation": ["The learned potential PET-OMat, finite-difference Hessian to precondition DFT's relaxation, 4 runs (6 atoms): 7 to 9 s each on 4 vCPUs (AMD EPYC), summing to 34 s.", "VASP, optB86b-vdW relaxation in a fixed cell for the elastic constants, 4 runs (6 atoms, 19×19×19 k-mesh): from 15 min to 59 min (both of those: 3 steps) on 16 vCPUs, summing to 2.4 h.", "Together these used 38 vCPU-hours."]}}